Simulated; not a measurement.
{"formula": "Bi2Fe2O7", "space_group": "Fd-3m", "property": "Bader charges", "method": {"name": "r²SCAN+U (U = 2.5 eV on Fe), with Bader's analysis of the density", "program": "our DFT code", "known_error": "In our tests on over 100 crystals, our DFT code's and VASP's mean charges of an element differed by 0.01 e in the median, and by about 0.3 e at most, in perchlorates, where our DFT code's match a calculation with all the electrons."}, "notes": ["Sites are numbered by element in the order of the structure's list, and are given only where an element's atoms differ by 0.05 e or more.", "A Bader charge is not an oxidation state: in a salt it's usually smaller, and in an alloy it also counts how the atoms share the space.", "Our own script averages the atoms' charges, and gives any maximum of the density on a bond between two like atoms of a non-metal or metalloid to those atoms.", "Electrons between the atoms, as in an electride, count as an atom's unless the density has a maximum there.", "The values leave out spin–orbit coupling.", "The remaining notes are on the crystal's structure and ground state.", "r²SCAN+U can choose the wrong magnetic order, or give one to a crystal that really has none."], "caution": "The crystal's structure or ground state is in some doubt; see the notes after the results.", "values": {"mean_charges_e": {"Bi": 2.03, "Fe": 1.98, "O": -1.15}, "charges_of_unlike_sites_e": {"O1": -1.3, "O2": -1.12}, "mean_basin_volumes_Å3": {"Bi": 16.4, "Fe": 7.2, "O": 12.5}}, "structure": {"origin_choice": 2, "cell": {"a": 10.253}, "sites": [["Bi", "16c", 0, 0, 0], ["Fe", "16d", 0.5, 0.5, 0.5], ["O", "8a", 0.125, 0.125, 0.125], ["O", "48f", 0.4251, 0.125, 0.125]], "relaxed_in": "r²SCAN+U (U = 2.5 eV on Fe)", "starting_structure": "a guess, made by putting other elements into another crystal's structure, and relaxing or resizing it with learned potentials"}, "ground_state": {"method": "r²SCAN+U", "program": "our DFT code", "energy_above_hull_meV_per_atom": 138, "magnetic_order": "ferromagnetic", "kind_of_order_is_decided_in_this_method": false}, "notes_on_the_results": {"notes": ["The remaining notes are on the crystal's structure and ground state.", "The magnetic order is undecided, since the lowest states are too close to rank with confidence.", "The Fe ions lie on a symmetry axis and, by a rough count from the net moment, may have their d level partly filled. Uniform strains that split it led to no clearly lower state, but no run started from a Jahn–Teller distortion that alternates from ion to ion. So r²SCAN+U could have missed a gap that needs such a distortion, or an order of the orbitals or charges.", "The crystal comes out as a metal with its U, which suits insulators: a U favours moments, and an order of charges or orbitals that would open a gap can be missed."]}, "run_times": {"this_property": ["Our DFT code, r²SCAN+U single point with Bader charges (22 atoms, 8×8×8 k-mesh, spin-polarised): 27 s on 16 vCPUs (AMD EPYC)."]}}